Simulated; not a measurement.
{"material": "amorphous SiO₂/largely crystalline HfO₂ with an oxide layer of 50% Al and 50% Dy, at 3.6×10¹⁴ cations/cm²", "family": "thinner and thicker dipole layers between amorphous silica and largely crystalline hafnia", "design": {"dopant": "Al", "codopant": "Dy", "share": 50, "cations": 4}, "added_cations_1e14_per_cm2": {"Al": 1.81, "Dy": 1.81}, "method": "Learned potentials made this structure. NEP89 quenched the two films, and PET-MAD relaxed them, and then, with every mass set to 25 u, melted the middle of the stack at 5000 K, held it at 3200 K for 4.5 ps, cooled it to 1400 K in 9 ps and then to 100 K, and relaxed it. r²SCAN in our DFT code at 500 eV (PAW, Γ point, dipole correction) then relaxed it for up to 12 steps, towards 0.12 eV/Å. Atoms tagged 0 stayed where the potentials put them, and those tagged 2 moved as one body. The undoped stacks' and crystalline oxides' values were calculated beforehand in our DFT code, with the same PAW files. A threshold shift is the vacuum step of a blank, which is the same stack with a layer of HfO₂, less this stack's. The learned potential is poor for open 4f shells, so it melted Y in place of Dy, and only the DFT relaxation tells the two apart. There Dy is trivalent, with its 4f electrons held in the core, so their levels are left out of the gap. The blank's layer has as many cations as this one. What HSE06 adds to the blank is taken from a blank with eight. No cell was tested for whether bonds still join the silica to the hafnia.", "check_against_measurements": "At this dose the method failed its check. With La, Al and Y, mean shifts from the blank were 0.165 V off, where predicting no shift gives 0.166, though the three came out in the measured order. From the stack with no layer, which wasn't the check's zero, they were 0.05 V off. The measured values were interpolated or scaled from other doses, and the other elements and quantities are unchecked at this one. Measured with Al alone, in other stacks: +40 mV for each 10¹⁴/cm² (Suarez-Segovia et al., IEEE Electron Device Letters), and +0.12 V for 0.56 nm of its oxide (Zheng et al., IEEE Transactions on Electron Devices, 2022). Measured with Dy alone, in other stacks: about −0.25 V from a 1 nm cap, of which an unknown share reached the interface (Van Elshocht et al., Journal of Vacuum Science and Technology B 27, 209, 2009).", "limits": "There is no silicon channel, gate metal or fixed charge, and the layer was put at the interface by hand. The potentials have no explicit long-range electrostatics. PET-MAD's energies favour large dipoles more than r²SCAN's do, so it probably exaggerates differences between layers. The slab's free faces can set its gap. The melt's height is fixed by an assumed volume for each oxide, which the added thickness mostly repeats.", "note": "This is one small glass. Its step scatters from glass to glass by 0.6 to 1.2 V, depending on the layer, so only the mean of many is a prediction. A state's shares are as our DFT code divides it among the atoms, and another division would give other shares.", "caution": "Some of these results are doubtful; see the notes after them.", "zero_of_the_shifts": "The blank only adds HfO₂ to HfO₂, which should shift nothing, yet its vacuum step lies 0.21 ± 0.05 V from that of the stack with no layer, for an unknown cause. So the zero of these shifts is unsure by about that much, and those from the blank were mostly more negative than the measured ones. This layer's mean shift is negative from the blank and positive from the stack with no layer, so the calculation doesn't show which way it moves a threshold.", "threshold_shift_of_all_cells_V": {"mean": -0.112, "standard_error": 0.088, "cells": 124, "mean_from_the_stack_with_no_layer": 0.103}, "r2SCAN": {"vacuum_step_hafnia_less_silica_eV": -1.214, "slab_gap_eV": 4.213, "highest_filled_state_shares": {"O": 0.96, "Si": 0.0, "Hf": 0.03, "Dy": 0.01, "Al": 0.0}, "lowest_empty_state_shares": {"O": 0.4, "Si": 0.0, "Hf": 0.6, "Dy": 0.0, "Al": 0.0}, "threshold_shift_V": -0.605, "largest_force_left_eV_per_angstrom": 0.111, "dopants": {"Al": {"effective_coordination_number": 3.77, "oxygen_bond_angstrom": 1.751, "share_of_its_oxygens_on_Si": 0.25, "share_of_its_oxygens_on_Hf": 0.62}, "Dy": {"effective_coordination_number": 4.07, "oxygen_bond_angstrom": 2.156, "share_of_its_oxygens_on_Si": 0.44, "share_of_its_oxygens_on_Hf": 0.56}}, "Si_O_Si_bridges": 46, "oxygens_on_one_Si": 4, "O_O_bonds": 0}, "structure_from_the_learned_potentials": {"cell_angstrom": [10.5, 10.5, 28.0], "elements": "O O O Si O O Si Si O O O O O O Si O O Si Si O O O Si O O Si Si Si Si O O O Si Si O O O O O O O O O Si O Si O O O O O O Si Si Si O Si O Si O Si O O Si O Si Si O O O O O O O Hf Hf O O O Hf O O O Hf O Hf Hf O O O O Hf O Hf O O Hf O Hf O Hf O O Hf O Hf O O O O O O Hf O O O O Hf Hf Hf O O O O O Hf O Hf O O O Hf Hf Hf O O Hf O Hf O O O O O Dy O O O Dy O Al O Al O", "tags": "0101010001001100011110011111000000101000011100110011001110000000111100112121111221111222211111112111122221221222211122112221111212112112212211211111111111", "positions_angstrom": [[1.491, 1.993, 8.908], [2.186, 4.42, 10.25], [9.067, 2.102, 5.402], [4.579, 9.161, 11.87], [9.126, 8.83, 7.56], [4.377, 5.501, 11.465], [10.117, 4.784, 8.284], [3.852, 3.66, 6.571], [1.049, 8.034, 7.627], [4.653, 8.587, 10.381], [8.272, 7.332, 5.56], [5.706, 0.946, 8.129], [7.467, 2.11, 9.872], [0.371, 10.116, 9.073], [5.2, 6.271, 7.186], [8.322, 10.027, 5.365], [3.523, 3.583, 8.132], [0.776, 0.92, 9.902], [2.86, 5.691, 11.039], [9.735, 6.192, 11.958], [7.981, 0.784, 12.042], [2.605, 4.09, 5.659], [10.39, 8.672, 8.563], [1.767, 0.539, 11.138], [7.4, 5.567, 11.188], [8.536, 2.045, 11.11], [7.581, 9.827, 11.425], [8.877, 4.992, 11.184], [1.323, 4.971, 6.034], [8.034, 4.657, 5.756], [4.728, 7.453, 6.18], [4.507, 6.543, 8.633], [7.152, 0.854, 8.88], [3.943, 8.838, 6.476], [2.577, 7.074, 10.125], [4.949, 4.838, 6.482], [9.794, 4.736, 9.845], [9.481, 3.463, 7.58], [6.614, 1.457, 5.684], [8.233, 0.871, 7.662], [0.058, 4.29, 5.294], [7.222, 10.026, 9.856], [2.815, 2.004, 13.123], [3.756, 7.806, 9.275], [1.112, 4.947, 7.662], [1.286, 8.006, 6.014], [9.948, 1.547, 10.536], [3.578, 2.282, 10.509], [4.82, 10.1, 6.049], [6.773, 6.34, 7.447], [8.772, 3.465, 11.839], [10.216, 7.719, 9.852], [9.26, 3.594, 5.963], [5.319, 1.043, 6.539], [2.678, 3.094, 9.417], [3.537, 8.303, 12.795], [3.096, 1.317, 11.724], [9.29, 6.03, 7.645], [9.034, 8.709, 5.936], [0.013, 8.662, 5.286], [8.076, 6.075, 6.563], [2.578, 8.879, 5.626], [1.52, 6.485, 5.537], [8.101, 0.973, 6.039], [6.108, 7.358, 14.528], [2.088, 7.517, 13.131], [9.997, 7.7, 11.448], [2.088, 6.06, 12.455], [3.565, 8.89, 8.055], [4.25, 2.17, 6.143], [4.273, 0.214, 11.932], [6.274, 9.109, 12.301], [6.884, 5.443, 22.008], [7.825, 3.967, 19.056], [4.172, 5.68, 22.107], [4.46, 9.106, 18.413], [2.656, 2.078, 16.425], [0.178, 1.87, 17.229], [9.943, 4.217, 17.557], [4.288, 1.777, 22.147], [8.196, 0.328, 22.149], [5.803, 9.094, 16.811], [5.142, 3.713, 18.58], [9.305, 9.031, 18.24], [8.338, 0.104, 17.485], [6.953, 7.37, 21.321], [1.39, 3.636, 20.538], [5.25, 7.393, 22.54], [10.469, 3.56, 22.127], [6.492, 0.01, 14.688], [10.381, 7.13, 18.248], [1.228, 3.712, 16.785], [8.783, 8.78, 11.656], [1.398, 0.279, 17.151], [8.212, 1.398, 19.793], [0.207, 9.028, 16.595], [9.546, 9.15, 21.942], [2.218, 5.557, 16.784], [3.877, 5.401, 18.292], [7.519, 5.386, 16.663], [8.936, 2.332, 18.108], [8.012, 8.128, 22.714], [8.299, 6.253, 20.176], [9.162, 5.18, 21.701], [5.679, 2.027, 20.714], [4.043, 2.12, 18.02], [2.702, 2.187, 21.065], [4.882, 5.467, 20.292], [0.405, 10.144, 18.858], [2.318, 5.093, 21.544], [2.966, 0.069, 22.306], [8.471, 9.084, 20.232], [6.374, 3.949, 20.559], [4.978, 7.167, 18.225], [3.278, 9.391, 20.052], [2.505, 3.727, 18.666], [10.245, 6.84, 22.187], [4.161, 9.007, 21.777], [6.249, 7.052, 16.573], [6.559, 0.523, 16.526], [4.619, 3.727, 22.622], [5.48, 0.088, 22.267], [8.007, 3.367, 21.606], [7.683, 2.421, 16.593], [2.415, 6.807, 19.01], [8.785, 5.71, 18.279], [5.392, 0.499, 18.505], [9.373, 1.872, 21.484], [8.546, 8.681, 14.404], [0.194, 0.422, 22.094], [7.883, 7.586, 17.75], [6.268, 3.849, 16.043], [6.816, 0.187, 20.641], [1.56, 7.411, 17.142], [1.23, 0.46, 15.012], [2.865, 7.42, 22.003], [1.675, 0.291, 20.574], [2.813, 9.028, 17.231], [1.281, 6.898, 20.795], [5.786, 8.841, 20.374], [0.227, 2.057, 19.967], [0.061, 5.196, 20.13], [0.823, 8.866, 20.91], [5.191, 2.071, 16.352], [0.002, 9.261, 14.425], [0.755, 8.299, 12.373], [1.662, 7.666, 14.683], [4.923, 5.369, 16.502], [5.998, 5.693, 12.793], [6.265, 4.129, 14.178], [1.999, 2.002, 14.636], [1.082, 3.454, 14.903], [6.88, 8.916, 14.163], [2.629, 0.878, 18.713]]}, "structure_after_r2SCAN": {"cell_angstrom": [10.5, 10.5, 28.0], "elements": "O O O Si O O Si Si O O O O O O Si O O Si Si O O O Si O O Si Si Si Si O O O Si Si O O O O O O O O O Si O Si O O O O O O Si Si Si O Si O Si O Si O O Si O Si Si O O O O O O O Hf Hf O O O Hf O O O Hf O Hf Hf O O O O Hf O Hf O O Hf O Hf O Hf O O Hf O Hf O O O O O O Hf O O O O Hf Hf Hf O O O O O Hf O Hf O O O Hf Hf Hf O O Hf O Hf O O O O O Dy O O O Dy O Al O Al O", "tags": "0101010001001100011110011111000000101000011100110011001110000000111100112121111221111222211111112111122221221222211122112221111212112112212211211111111111", "positions_angstrom": [[1.491, 1.993, 8.908], [2.124, 4.412, 10.234], [9.067, 2.102, 5.402], [4.534, 9.195, 11.824], [9.126, 8.83, 7.56], [4.326, 5.54, 11.319], [10.117, 4.784, 8.284], [3.852, 3.66, 6.571], [1.049, 8.034, 7.627], [4.598, 8.584, 10.358], [8.272, 7.332, 5.56], [5.706, 0.946, 8.129], [7.474, 2.1, 9.873], [0.352, 10.102, 9.119], [5.2, 6.271, 7.186], [8.322, 10.027, 5.365], [3.523, 3.583, 8.132], [0.779, 0.926, 9.911], [2.791, 5.706, 10.985], [9.704, 6.173, 11.938], [7.995, 0.748, 12.025], [2.605, 4.09, 5.659], [10.39, 8.672, 8.563], [1.804, 0.539, 11.111], [7.396, 5.573, 11.084], [8.533, 2.034, 11.117], [7.562, 9.807, 11.392], [8.856, 4.97, 11.153], [1.323, 4.971, 6.034], [8.034, 4.657, 5.756], [4.728, 7.453, 6.18], [4.507, 6.543, 8.633], [7.152, 0.854, 8.88], [3.943, 8.838, 6.476], [2.502, 7.072, 10.052], [4.949, 4.838, 6.482], [9.806, 4.704, 9.845], [9.481, 3.463, 7.58], [6.614, 1.457, 5.684], [8.233, 0.871, 7.662], [0.058, 4.29, 5.294], [7.221, 10.014, 9.823], [2.809, 2.082, 13.042], [3.722, 7.791, 9.254], [1.112, 4.947, 7.662], [1.286, 8.006, 6.014], [9.968, 1.562, 10.573], [3.6, 2.31, 10.462], [4.82, 10.1, 6.049], [6.773, 6.34, 7.447], [8.727, 3.463, 11.837], [10.152, 7.658, 9.785], [9.26, 3.594, 5.963], [5.319, 1.043, 6.539], [2.662, 3.105, 9.402], [3.447, 8.382, 12.738], [3.121, 1.353, 11.678], [9.29, 6.03, 7.645], [9.034, 8.709, 5.936], [0.013, 8.662, 5.286], [8.076, 6.075, 6.563], [2.578, 8.879, 5.626], [1.52, 6.485, 5.537], [8.101, 0.973, 6.039], [5.889, 7.435, 14.328], [2.011, 7.575, 13.05], [9.949, 7.659, 11.371], [2.065, 6.098, 12.417], [3.565, 8.89, 8.055], [4.25, 2.17, 6.143], [4.3, 0.258, 11.877], [6.232, 9.107, 12.201], [6.458, 5.566, 21.694], [7.475, 4.075, 18.769], [3.746, 5.803, 21.794], [4.099, 9.203, 18.142], [2.321, 2.203, 16.175], [-0.182, 1.992, 16.89], [9.587, 4.334, 17.23], [3.862, 1.901, 21.833], [7.77, 0.452, 21.836], [5.457, 9.189, 16.553], [4.782, 3.839, 18.289], [8.935, 9.144, 17.943], [7.981, 0.217, 17.201], [6.527, 7.494, 21.007], [0.964, 3.759, 20.225], [4.824, 7.516, 22.227], [10.044, 3.684, 21.813], [6.175, 0.109, 14.451], [10.036, 7.275, 17.989], [0.869, 3.828, 16.469], [8.765, 8.759, 11.619], [1.046, 0.413, 16.867], [7.782, 1.514, 19.49], [-0.12, 9.165, 16.308], [9.12, 9.274, 21.629], [1.843, 5.679, 16.497], [3.481, 5.519, 17.986], [7.152, 5.477, 16.426], [8.599, 2.445, 17.839], [7.586, 8.252, 22.4], [7.873, 6.376, 19.863], [8.736, 5.303, 21.388], [5.253, 2.15, 20.4], [3.689, 2.231, 17.778], [2.276, 2.31, 20.752], [4.456, 5.59, 19.979], [0.012, 10.3, 18.562], [1.892, 5.216, 21.231], [2.541, 0.192, 21.993], [8.045, 9.207, 19.918], [5.948, 4.072, 20.246], [4.596, 7.268, 17.957], [2.858, 9.522, 19.741], [2.115, 3.851, 18.369], [9.819, 6.963, 21.873], [3.735, 9.13, 21.463], [5.901, 7.133, 16.354], [6.203, 0.645, 16.281], [4.193, 3.851, 22.308], [5.054, 0.211, 21.954], [7.581, 3.49, 21.292], [7.317, 2.518, 16.343], [2.054, 6.942, 18.721], [8.453, 5.812, 18.008], [5.022, 0.601, 18.243], [8.947, 1.995, 21.17], [8.32, 8.805, 14.325], [-0.232, 0.546, 21.781], [7.546, 7.69, 17.468], [5.916, 3.941, 15.813], [6.39, 0.31, 20.328], [1.218, 7.553, 16.863], [0.959, 0.575, 14.72], [2.439, 7.544, 21.689], [1.249, 0.414, 20.26], [2.46, 9.175, 16.965], [0.856, 7.021, 20.482], [5.361, 8.965, 20.06], [-0.234, 2.219, 19.621], [-0.37, 5.316, 19.797], [0.398, 8.99, 20.596], [4.821, 2.176, 16.104], [-0.215, 9.365, 14.136], [0.713, 8.311, 12.223], [1.475, 7.776, 14.559], [4.554, 5.469, 16.216], [5.932, 5.781, 12.63], [6.008, 4.17, 13.948], [1.767, 2.108, 14.405], [0.801, 3.538, 14.58], [6.666, 9.007, 14.076], [2.233, 1.028, 18.441]]}, "notes_on_the_results": {"known_limit": "Where our DFT code holds a lanthanide's 4f shell in the core, it uses pslibrary's PAW files with an added f projector. That projector was set by agreement with VASP, so a repeat in VASP isn't wholly independent. "}, "run_times": ["melt and quench of 2 cells with the learned potential PET-MAD, 64 runs (154 atoms): 1,965 to 4,939 s each on 4 vCPUs (AMD EPYC, Intel Xeon).", "r²SCAN relaxation in our DFT code, 126 runs (154 atoms): 100 to 594 s each on 16 vCPUs (AMD EPYC, Intel Xeon).", "HSE06 single point in our DFT code, 4 runs (154 atoms): 413 to 609 s each on 16 vCPUs (AMD EPYC)."]}